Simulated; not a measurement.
{"formula": "Sr2CaWO6", "space_group": "Pmmn", "property": "elastic stiffness", "method": {"name": "r²SCAN, from the stresses under small strains with the atoms relaxed, at 0 K", "program": "dft", "known_error": "In our tests of r²SCAN on semiconductors and insulators without moments, the bulk modulus was typically 6% from the measured one (167 crystals), and the shear modulus 4%, mostly too high (57)."}, "notes": ["The values leave out spin–orbit coupling.", "The remaining notes are on the crystal's structure and ground state.", "A real form can lie above another if it is made at high pressure or temperature. DFT can also misrank two forms, as r²SCAN puts rutile above anatase, and hcp Co above bcc.", "In a wide-gap oxide of Ti, V, Nb, Ta, Mo or W, the gap in r²SCAN is typically 0 to 15% below the measured edge of absorption, by our tests."], "caution": "Some of these results are doubtful; see the notes after them.", "structure": {"origin_choice": 2, "cell": {"a": 5.78, "b": 8.243, "c": 5.98}, "sites": [["Sr", "4e", 0.25, 0.0115, 0.2105], ["Ca", "2a", 0.25, 0.25, 0.731], ["W", "2b", 0.25, 0.75, 0.7589], ["O", "4e", 0.25, 0.5186, 0.7777], ["O", "4f", 0.5089, 0.25, 0.4519], ["O", "4f", 0.5191, 0.25, 0.0019]], "relaxed_in": "r²SCAN", "starting_structure": "a calculated one from the Materials Project"}, "values": {"bulk_modulus_GPa": null, "shear_modulus_GPa": null, "young_modulus_GPa": null, "poisson_ratio": null, "elastically_stable": null, "elastic_constants_GPa": null, "density_g_per_cm3": 5.77}, "ground_state": {"method": "r²SCAN", "program": "dft", "energy_above_hull_meV_per_atom": 65, "magnetic_order": "none"}, "notes_on_the_results": {"notes": ["A strain of about 1% moves atoms by up to 0.70 Å, and that cell ends about 47 meV per atom below the relaxed crystal. So the crystal is unstable, or only a small barrier keeps it from a lower structure, and there are no reliable elastic constants. Atoms of the site O1, counting that element's sites in the structure's order, move furthest, one of them roughly along c, under the strain ε₁ = +1%, ε₄ = +1.5% (x along a and y in the plane of a and b).", "A linear fit to the stresses all the same gives, in GPa, C₁₁ = 196, C₁₂ = 63.4, C₁₃ = 82.1, C₂₂ = 285, C₂₃ = 65.4, C₃₃ = 187, C₄₄ = −27.2, C₅₅ = 36.1, C₆₆ = 117 (atoms relaxed under strains of about 1%, x along a and y in the plane of a and b). By those the crystal would be mechanically unstable, but such a fit can't show that it is. These numbers may be far off, and don't count as results.", "That fit includes the lower structure's stress, so its numbers aren't this crystal's.", "The remaining notes are on the crystal's structure and ground state.", "The crystal's relaxation began in space group Pmm2 with 20 atoms in the primitive cell, and ended within 0.03 Å of the higher symmetry of space group Pmmn.", "The crystal lies 65 meV per atom above another structure of this formula, a measured one (COD 2104688) in space group P2_1/c."]}, "run_times": {"this_property": ["r²SCAN relaxation in a fixed cell for the elastic constants, 6 runs (20 atoms, 72 k-points): from 28 s (8 steps) to 46 s (9 steps) on 16 vCPUs (AMD EPYC), summing to 3.6 min."]}}